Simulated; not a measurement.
{"formula": "CaAg2P4O12", "space_group": "P4/nbm", "property": "refractive index and optical absorption", "method": {"name": "r²SCAN by independent particles, moved to HSE06's gap, without excitons, local fields, phonons or spin–orbit coupling", "program": "dft", "known_error": "In our tests on 54 crystals with direct gaps over 1.2 eV, it missed the refractive index measured below the gap by 3% on average, while Abbe numbers were about a quarter too high, and absorption near the edge was often only half the measured."}, "notes": ["The remaining notes are on the crystal's structure and ground state.", "r²SCAN puts Cu's and Ag's filled d levels too high, so such a compound's gap is typically 0.8 to 1.5 eV too narrow, and can close."], "values": {"refractive_index_at_long_wavelengths": 1.67, "electronic_permittivity": 2.79, "refractive_index_at_589_nm": 1.69, "refractive_index_at_589_nm_by_polarisation": {"across c": 1.68, "along c": 1.7}, "birefringence_at_long_wavelengths": 0.026, "birefringence_at_589_nm": 0.027, "abbe_number": 68, "onset_of_direct_absorption_at_1_per_μm_eV": 5.82, "onset_above_band_gap_eV": 1.23, "onset_of_direct_absorption_at_10_per_μm_eV": 7.7, "direct_absorption_at_589_nm_per_μm": 0, "efficiency_of_an_ideal_solar_cell_0.5_μm_thick_by_direct_absorption_percent": 0.0}, "structure": {"origin_choice": 2, "cell": {"a": 9.749, "c": 5.082}, "sites": [["Ag", "4e", 0, 0, 0], ["Ca", "2a", 0.25, 0.25, 0], ["P", "8l", 0.532, 0.25, 0.5], ["O", "8m", 0.1362, 0.8638, 0.3855], ["O", "16n", 0.0443, 0.1956, 0.2691]], "relaxed_in": "r²SCAN", "starting_structure": "a guess, made by putting other elements into another crystal's structure, and relaxing or resizing it with learned potentials"}, "ground_state": {"method": "r²SCAN", "program": "dft", "energy_above_hull_meV_per_atom": 7, "magnetic_order": "none"}, "notes_on_the_results": {"notes": ["Every transition is moved up by 1.39 eV, which makes the least direct gap 4.62 eV, as in HSE06. The band gap in HSE06 is 4.59 eV, and without phonons nothing is absorbed between the two.", "The transition across r²SCAN's least direct gap, at Γ, is forbidden or nearly so: its Kane energy 2|p|²/m is under 0.01 eV. The first transition at that point whose mean Kane energy is 1 eV or more lies 2.43 eV higher.", "Direct absorption that is under 1 per μm, but can still matter in a thick piece, begins at the least direct gap of 4.62 eV.", "The polarisations' onsets lie close together: their spread, from where one reaches 1 per μm to where all do, is 0.07 eV.", "Up to 12 eV, the mean ε₂, smoothed by 0.1 eV, has peaks of 2.0 at 9.0 eV and 4.1 at 11.6 eV.", "The onsets share the error of HSE06's gap. In our tests on crystals other than halides to which it gave 4 to 6 eV, HSE06 missed 14 measured band gaps by 0.4 eV on average, nearly always too narrow, and 28 edges of absorption by as much, either way."]}, "run_times": {"this_property": ["HSE06 single point with band energies (38 atoms, 12 k-points, bands at 4 k-points): 26 s on 16 vCPUs (AMD EPYC).", "r²SCAN single point with independent-particle optics (38 atoms, 32 k-points, 257 bands, k·p interpolation between the k-points): 1.7 min on 4 vCPUs (AMD EPYC).", "r²SCAN single point with independent-particle optics (38 atoms, 32 k-points, 1 k-point for the optics, 68 empty bands): 46 s on 4 vCPUs (AMD EPYC).", "Together these used 17 vCPU-minutes."]}}